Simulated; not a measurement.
{"formula": "YSc2S3", "space_group": "Immm", "property": "Bader charges", "method": {"name": "r²SCAN, with Bader's analysis of the density", "program": "our DFT code", "known_error": "In our tests on over 100 crystals, our DFT code's and VASP's mean charges of an element differed by 0.01 e in the median, and by about 0.3 e at most, in perchlorates, where our DFT code's match a calculation with all the electrons."}, "notes": ["Sites are numbered by element in the order of the structure's list, and are given only where an element's atoms differ by 0.05 e or more.", "A Bader charge is not an oxidation state: in a salt it's usually smaller, and in an alloy it also counts how the atoms share the space.", "Our own script averages the atoms' charges, and gives any maximum of the density on a bond between two like atoms of a non-metal or metalloid to those atoms.", "Electrons between the atoms, as in an electride, count as an atom's unless the density has a maximum there."], "caution": "The crystal's structure or ground state is in some doubt; see the notes after the results.", "values": {"mean_charges_e": {"Y": 1.73, "Sc": 1.62, "S": -1.66}, "charges_of_unlike_sites_e": {"S1": -1.71, "S2": -1.63}, "mean_basin_volumes_Å3": {"Y": 14.6, "Sc": 11.1, "S": 25.5}}, "structure": {"cell": {"a": 3.759, "b": 5.336, "c": 11.284}, "sites": [["Y", "2a", 0, 0, 0], ["Sc", "4i", 0, 0, 0.3383], ["S", "2d", 0.5, 0, 0.5], ["S", "4j", 0.5, 0, 0.1763]], "relaxed_in": "r²SCAN", "starting_structure": "a calculated one from the Alexandria database"}, "ground_state": {"method": "r²SCAN", "program": "our DFT code", "energy_above_hull_meV_per_atom": 31, "magnetic_order": "none"}, "notes_on_the_results": {"notes": ["The remaining notes are on the crystal's structure and ground state.", "Another structure of this formula, one from OQMD in space group P-3m1, lies 9 meV per atom below the crystal."]}, "run_times": {"this_property": ["Our DFT code, r²SCAN single point with Bader charges (6 atoms, 960 k-points): 20 s on 4 vCPUs (Intel Xeon)."]}}